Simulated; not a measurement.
{"series": "Core levels after adsorption of NH on Ru(0001)", "what_changes": "how the surface is ended", "about": "These values are gathered from the members' own records, and the series may have further members that aren't given here. A pair of members is compared in the methods that have both. The methods disagree on it if two put it in opposite orders, each by more than any stated margin, and it's otherwise too close to tell if one is within that margin. Signs are counted likewise. A percentage is null where the mean size is within the margin. Agreement between methods doesn't show that they're right.", "quantities": [{"quantity": "N 1s binding energy from the Fermi level, in eV", "methods_and_checks": ["Plane-wave PAW DFT in VASP 6.6.1, as the difference of total energies with and without a core hole, corrected on a surface for the hole's periodic images. Each functional takes the same structure, which r²SCAN+rVV10 in our DFT code relaxed, mostly from a learned potential's proposal. Each element's binding energies are tied to one measured line, so the functionals' agreement on their size shows little, and it's their changes between members that test them. The runs have a frozen core, and on our test molecules r²SCAN's 2p shifts of Al, Si, P and S were on average 6 to 7% larger than all-electron PySCF's, by up to 0.6 eV, and some metals' were off by as large a share or more. A small shift whose initial- and final-state parts nearly cancel can be off by a larger one. A member with unlike atoms of an element gives the sort that its note names. Unless the quantity names an element, that atom can be of another element from one member to the next, as the one that binds comes first. Outside metals each face has its own zero, its vacuum level, so a change of binding energy between faces includes that of their potentials, and spectra wouldn't show it as it stands. Members can differ in their site and coverage, and their own records have the known errors."], "members": [{"member": "bare Ru(0001)", "note": "1s of N in NH, bonded to H, and to 3 Ru of the surface", "r²SCAN": 397.62, "RPBE": 397.72, "PBEsol": 397.88}, {"member": "Ru(0001), with a full layer of H in fcc hollows", "note": "1s of N in NH, bonded to H, and to 3 Ru of the surface", "r²SCAN": 397.41, "RPBE": 397.53, "PBEsol": 397.71}, {"member": "Ru(0001), with a quarter layer of O in hcp hollows (2×2)", "note": "1s of N in NH, bonded to H, and to 3 Ru of the surface", "r²SCAN": 397.41, "RPBE": 397.53, "PBEsol": 397.71}], "agreement": {"margin": 0.1, "all methods": {"on_each_member's_sign": {"agree": 3, "disagree": 0}, "on_each_pair's_order": {"agree": 2, "disagree": 0, "too_close_to_tell": 1}}, "RPBE against r²SCAN": {"on_each_member's_sign": {"agree": 3, "disagree": 0}, "on_each_pair's_order": {"agree": 2, "disagree": 0, "too_close_to_tell": 1}, "mean_difference": 0.113, "mean_absolute_difference_as_percent_of_the_mean_size": 0.0, "mean_absolute_difference_in_changes_between_members_as_percent_of_their_mean_size": 9.5}, "PBEsol against r²SCAN": {"on_each_member's_sign": {"agree": 3, "disagree": 0}, "on_each_pair's_order": {"agree": 2, "disagree": 0, "too_close_to_tell": 1}, "mean_difference": 0.287, "mean_absolute_difference_as_percent_of_the_mean_size": 0.1, "mean_absolute_difference_in_changes_between_members_as_percent_of_their_mean_size": 19.0}}}, {"quantity": "shift from the substrate's own line, of a surface atom that the species has changed, in eV", "methods_and_checks": ["Plane-wave PAW DFT in VASP 6.6.1, as the difference of total energies with and without a core hole, corrected on a surface for the hole's periodic images. Each functional takes the same structure, which r²SCAN+rVV10 in our DFT code relaxed, mostly from a learned potential's proposal. Each element's binding energies are tied to one measured line, so the functionals' agreement on their size shows little, and it's their changes between members that test them. The runs have a frozen core, and on our test molecules r²SCAN's 2p shifts of Al, Si, P and S were on average 6 to 7% larger than all-electron PySCF's, by up to 0.6 eV, and some metals' were off by as large a share or more. A small shift whose initial- and final-state parts nearly cancel can be off by a larger one. A member with unlike atoms of an element gives the sort that its note names. Unless the quantity names an element, that atom can be of another element from one member to the next, as the one that binds comes first. Outside metals each face has its own zero, its vacuum level, so a change of binding energy between faces includes that of their potentials, and spectra wouldn't show it as it stands. Members can differ in their site and coverage, and their own records have the known errors."], "members": [{"member": "bare Ru(0001)", "note": "3d5/2 of surface Ru bonded to 9 Ru, and to N of the species", "r²SCAN": -0.09, "RPBE": -0.1, "PBEsol": -0.09}, {"member": "Ru(0001), with a full layer of H in fcc hollows", "note": "3d5/2 of surface Ru bonded to 2 H and 9 Ru, and to N of the species", "r²SCAN": 0.01, "RPBE": 0.02, "PBEsol": -0.01}, {"member": "Ru(0001), with a quarter layer of O in hcp hollows (2×2)", "note": "3d5/2 of surface Ru bonded to 9 Ru, and to N of the species", "r²SCAN": -0.26, "RPBE": -0.25, "PBEsol": -0.24}], "agreement": {"margin": 0.1, "all methods": {"on_each_member's_sign": {"agree": 1, "disagree": 0, "too_close_to_tell": 2}, "on_each_pair's_order": {"agree": 2, "disagree": 0, "too_close_to_tell": 1}}, "RPBE against r²SCAN": {"on_each_member's_sign": {"agree": 1, "disagree": 0, "too_close_to_tell": 2}, "on_each_pair's_order": {"agree": 2, "disagree": 0, "too_close_to_tell": 1}, "mean_difference": 0.00333, "mean_absolute_difference_as_percent_of_the_mean_size": 8.3, "mean_absolute_difference_in_changes_between_members_as_percent_of_their_mean_size": 7.4}, "PBEsol against r²SCAN": {"on_each_member's_sign": {"agree": 1, "disagree": 0, "too_close_to_tell": 2}, "on_each_pair's_order": {"agree": 2, "disagree": 0, "too_close_to_tell": 1}, "mean_difference": 0.0, "mean_absolute_difference_as_percent_of_the_mean_size": 11.1, "mean_absolute_difference_in_changes_between_members_as_percent_of_their_mean_size": 14.8}}}]}